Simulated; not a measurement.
{"material": "amorphous Zr₅₄Ti₂₆Al₂₀ oxide", "family": "amorphous high-κ oxides", "design": {"base": "Zr", "second": "Al", "second_percent": 20, "third": "Ti", "third_percent": 26, "fourth": null, "fourth_percent": 0, "nitrogen": 0}, "nominal_atomic_percent": {"Al": 6.9, "O": 65.52, "Ti": 8.97, "Zr": 18.62}, "method": "One cell of this glass, which learned potentials quenched from the melt and DFT then relaxed. One cell's values scatter about the glass's. Springs kept the hot anions from pairing. So fast a quench leaves more disorder than a real glass has, and the composition may really crystallise or unmix. VASP then calculated the cells in r²SCAN+rVV10 at one k-point, without spin. A cell counts as relaxed if no force is over 0.15 eV/Å. A learned potential proposes how the ions follow a strain or a field, and directions in which it slides are pinned. That can leave one cell's modulus a fifth too high. The moduli are Voigt's averages, an upper bound. Neighbours are counted within 1.32 times the cation's usual distance to its three nearest anions, and their means are over the cations. The mean bond length averages each kind of bond's median. The formation energy is from the elements' crystals and molecules, whose runs had their own cutoff and k-meshes, with no correction. The electrons' responses are plain r²SCAN's. The spectrum is of independent electrons on a finer mesh, with the empty bands raised by HSE06's shift. Tauc's line is fitted where α is 30,000 to 200,000 per cm, and no gap is given where it ends well below the cells' lowest transitions. The index is at 633 nm, from ε∞ in a finite field, with that spectrum's dispersion.", "check_against_measurements": {"summary": "Against measurements on dense films and bulk glasses of oxides and oxynitrides, this method's mean error, and its root-mean-square error in a change, were: density 1% low and 5% (45 cases); Young's modulus 18% low and 21% (29 cases); index 1% high and 3% (34 cases); dielectric constant κ 3% low and 37% (76 cases); Tauc gap 13% low and 23% (31 cases, and 1 with no value). Over amorphous materials of all sorts, they were 1% high and 2% for 50 bond lengths, and 1% high and 13% for 53 coordination numbers. No formation energy or thermal conductivity was compared.", "properties": {"density": {"bar": "met", "least_change_taken_as_resolved": "12%"}, "Young's modulus": {"bar": "missed, with an error in a change of 21% (23% among films), against a bar of 11% and 64% for predicting no change", "least_change_taken_as_resolved": "26%"}, "refractive index": {"bar": "missed, with an error in a change of 4.1% among films, against a bar of 3.5% and 19% for predicting no change", "least_change_taken_as_resolved": "7%"}, "dielectric constant κ": {"bar": "missed, with an error in a change of 37% (45% among films), against a bar of 15% and 90% for predicting no change", "least_change_taken_as_resolved": "57%"}, "Tauc gap": {"bar": "missed, with an error in a change of 23%, against a bar of 9% and 39% for predicting no change", "least_change_taken_as_resolved": "26%"}, "mean bond length": {"bar": "missed, with an error in a change of 2.7% among films, against a bar of 2% and 22% for predicting no change", "least_change_taken_as_resolved": "4%"}, "mean coordination number": {"bar": "missed, with an error in a change of 13% (15% among films), against a bar of 10% and 69% for predicting no change", "least_change_taken_as_resolved": "17%"}}}, "known_limit": "In the comparison with measurements, five of nine films with much La or Zr had a calculated κ of 1.6 to 1.8 times the measured one, though two of LaLuO₃ had a third too little. So a rise in κ that comes from adding either may not be real.", "atoms_in_the_cell": {"Al": 6, "O": 63, "Ti": 9, "Zr": 18}, "density_g_per_cm3": 4.726, "youngs_modulus_gpa": 149.087, "mean_coordination": 6.0, "mean_bond_length_angstrom": 2.043, "formation_energy_ev_per_atom": -3.491, "static_dielectric_constant": 20.373, "refractive_index": 2.164, "tauc_gap_ev": 4.547, "bulk_modulus_gpa": 119.994, "shear_modulus_gpa": 57.655, "electronic_dielectric_constant": 4.503, "hse06_gap_between_levels_at_gamma_ev": 4.498, "failures": [], "structure_from_the_learned_potential": {"cubic_cell_side_angstrom": 10.457, "positions_angstrom": {"Al": [[4.161, 10.045, 9.433], [6.005, 9.661, 7.201], [1.878, 0.758, 1.772], [4.479, 2.009, 0.694], [2.199, 6.371, 9.772], [6.761, 4.331, 8.672]], "O": [[9.63, 3.171, 1.233], [2.1, 0.704, 4.453], [6.81, 7.003, 5.008], [5.73, 3.075, 1.426], [7.278, 7.972, 1.623], [8.863, 5.786, 0.887], [6.245, 5.789, 7.566], [2.267, 6.962, 8.08], [9.633, 6.916, 7.688], [0.074, 5.236, 3.055], [4.258, 9.116, 0.471], [9.415, 0.316, 10.15], [1.155, 6.382, 5.452], [5.304, 3.537, 7.883], [1.714, 1.244, 0.107], [9.773, 3.099, 4.608], [6.633, 0.789, 7.695], [6.421, 9.495, 3.734], [5.23, 1.881, 4.004], [6.164, 3.93, 5.178], [7.532, 2.913, 9.794], [2.689, 4.203, 7.884], [0.547, 5.624, 9.978], [1.852, 3.814, 4.871], [8.544, 4.857, 8.701], [9.878, 8.005, 0.039], [7.552, 7.317, 9.136], [1.362, 1.546, 7.09], [4.817, 0.021, 6.201], [2.742, 10.29, 8.413], [1.913, 7.201, 3.064], [3.981, 6.018, 9.632], [2.266, 5.237, 1.107], [0.174, 9.654, 7.608], [0.331, 2.871, 9.233], [3.89, 6.163, 5.762], [9.21, 1.354, 7.853], [8.793, 5.362, 5.397], [6.283, 5.094, 10.294], [7.71, 3.136, 3.187], [2.22, 8.773, 5.56], [3.583, 2.289, 6.001], [9.935, 8.229, 2.609], [7.124, 9.704, 10.424], [9.89, 0.472, 4.558], [4.023, 4.159, 3.049], [2.004, 7.685, 0.508], [4.815, 6.943, 1.496], [1.355, 2.468, 2.432], [2.291, 9.609, 2.413], [0.116, 0.225, 2.139], [5.116, 1.013, 9.892], [7.532, 8.935, 6.743], [7.763, 3.257, 6.95], [5.229, 8.881, 8.55], [8.03, 0.695, 2.284], [0.121, 4.036, 6.84], [3.411, 3.305, 0.142], [9.946, 8.591, 5.425], [3.588, 1.349, 2.054], [6.438, 5.301, 2.563], [7.466, 1.209, 5.273], [4.202, 7.975, 3.658]], "Ti": [[2.876, 7.192, 4.691], [3.236, 8.2, 1.802], [9.44, 3.354, 8.048], [1.867, 3.257, 6.671], [5.789, 3.758, 3.375], [9.164, 6.55, 9.579], [8.112, 3.7, 5.179], [6.733, 0.724, 3.65], [0.239, 4.911, 4.763]], "Zr": [[0.416, 6.636, 1.585], [7.762, 4.138, 1.134], [4.473, 4.92, 0.959], [7.746, 6.823, 6.722], [7.535, 0.957, 9.456], [9.072, 10.306, 6.266], [5.698, 2.192, 6.384], [0.633, 0.747, 8.932], [2.822, 0.23, 6.331], [3.074, 2.4, 3.828], [0.619, 9.402, 3.848], [8.884, 9.418, 1.196], [0.791, 7.771, 6.98], [4.175, 5.513, 7.627], [6.051, 7.894, 10.401], [9.658, 1.98, 2.884], [1.308, 3.487, 0.508], [6.159, 7.454, 3.247]]}}, "structure_relaxed_by_dft": {"cubic_cell_side_angstrom": 10.445, "positions_angstrom": {"Al": [[4.154, 10.032, 9.415], [6.003, 9.645, 7.184], [1.887, 0.753, 1.78], [4.49, 2.0, 0.707], [2.2, 6.361, 9.776], [6.746, 4.325, 8.645]], "O": [[9.632, 3.165, 1.225], [2.09, 0.709, 4.441], [6.797, 6.968, 5.007], [5.747, 3.06, 1.435], [7.255, 7.978, 1.619], [8.849, 5.791, 0.875], [6.205, 5.773, 7.545], [2.278, 6.933, 8.068], [9.636, 6.915, 7.673], [0.067, 5.212, 3.05], [4.25, 9.099, 0.464], [9.415, 0.346, 10.151], [1.129, 6.384, 5.443], [5.284, 3.513, 7.886], [1.734, 1.237, 0.112], [9.771, 3.085, 4.618], [6.651, 0.775, 7.677], [6.389, 9.484, 3.752], [5.223, 1.893, 4.013], [6.16, 3.914, 5.174], [7.559, 2.934, 9.764], [2.673, 4.17, 7.92], [0.533, 5.636, 9.952], [1.84, 3.822, 4.876], [8.511, 4.885, 8.641], [9.849, 8.018, 0.026], [7.541, 7.3, 9.089], [1.339, 1.536, 7.068], [4.815, 0.036, 6.198], [2.732, 10.263, 8.393], [1.903, 7.181, 3.058], [3.986, 6.032, 9.63], [2.266, 5.24, 1.068], [0.157, 9.638, 7.617], [0.346, 2.877, 9.223], [3.839, 6.092, 5.744], [9.203, 1.367, 7.848], [8.782, 5.33, 5.411], [6.28, 5.096, 10.273], [7.724, 3.152, 3.18], [2.225, 8.761, 5.548], [3.564, 2.29, 5.994], [9.919, 8.221, 2.61], [7.139, 9.67, 10.361], [9.863, 0.472, 4.543], [4.028, 4.17, 3.046], [1.981, 7.683, 0.51], [4.8, 6.938, 1.501], [1.366, 2.466, 2.439], [2.295, 9.594, 2.414], [0.124, 0.23, 2.137], [5.122, 1.001, 9.89], [7.523, 8.914, 6.718], [7.723, 3.252, 6.963], [5.218, 8.864, 8.531], [8.005, 0.696, 2.285], [0.113, 4.029, 6.846], [3.431, 3.297, 0.159], [9.944, 8.594, 5.423], [3.595, 1.343, 2.066], [6.435, 5.306, 2.54], [7.463, 1.233, 5.252], [4.19, 7.956, 3.662]], "Ti": [[2.865, 7.165, 4.68], [3.236, 8.181, 1.794], [9.42, 3.358, 8.062], [1.858, 3.251, 6.675], [5.803, 3.774, 3.369], [9.171, 6.561, 9.554], [8.108, 3.661, 5.192], [6.703, 0.725, 3.642], [0.227, 4.911, 4.769]], "Zr": [[0.393, 6.632, 1.593], [7.768, 4.139, 1.126], [4.476, 4.919, 0.959], [7.739, 6.796, 6.733], [7.54, 0.962, 9.442], [9.054, 10.3, 6.261], [5.692, 2.185, 6.38], [0.634, 0.747, 8.926], [2.816, 0.235, 6.319], [3.073, 2.418, 3.831], [0.632, 9.397, 3.846], [8.869, 9.418, 1.198], [0.809, 7.776, 6.982], [4.15, 5.497, 7.629], [6.043, 7.865, 10.361], [9.652, 1.986, 2.885], [1.316, 3.472, 0.507], [6.15, 7.444, 3.248]]}}, "run_times": ["melt and quench on the learned potential PET-MAD-S 1.6 (with VASP's single points, to correct its pressure), 6 runs (96 to 104 atoms): 6,391 to 9,995 s each on 4 vCPUs (AMD EPYC).", "r²SCAN+rVV10 relaxation in VASP, 6 runs (96 to 104 atoms): 311 to 1,532 s each on 16 vCPUs (AMD EPYC, Intel Xeon).", "r²SCAN response to a field in VASP, 4 runs (96 to 104 atoms): 1,433 to 2,203 s each on 16 vCPUs (AMD EPYC, Intel Xeon).", "r²SCAN+rVV10 force constants in VASP, 4 runs (96 to 104 atoms): 707 to 1,007 s each on 16 vCPUs (AMD EPYC).", "r²SCAN+rVV10 elastic constants in VASP, 6 runs (96 to 104 atoms): 823 to 1,459 s each on 16 vCPUs (AMD EPYC).", "HSE06 levels in VASP, 4 runs (96 to 104 atoms): 268 to 419 s each on 16 vCPUs (AMD EPYC).", "r²SCAN optical spectrum in VASP, 4 runs (96 to 104 atoms): 644 to 2,289 s each on 16 vCPUs (AMD EPYC)."]}